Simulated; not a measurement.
{"series": "Exchange of hydroxide, oxide or water for HF, to give M(V) with 3 × fluoride, at a net charge of 0", "what_changes": "the element M", "about": "These values are gathered from the members' own records, and the series may have further members that aren't given here. A pair of members is compared in the methods that have both. The methods disagree on it if two put it in opposite orders, each by more than any stated margin, and it's otherwise too close to tell if one is within that margin. Signs are counted likewise. A percentage is null where the mean size is within the margin. Agreement between methods doesn't show that they're right.", "quantities": [{"quantity": "log₁₀ K of exchange, with 12 outer waters", "methods_and_checks": ["Single points in def2-TZVPD and SMD water, with any CCSD(T) in a local approximation (DLPNO) and near its basis limit, on B3LYP-D4's structures and vibrations of the lowest forms that a learned potential proposed, at 25 °C. Any CCSD(T) has ωB97M-V's outer waters. All methods share their arrangements, which scatter by about 6 kJ/mol a solute, so small differences between members may be chance. We found too few measured constants of this sort to check it. As a rough guide, this is the check of our binding constants. Against 553 binding constants that were measured, or follow from measured constants, ωB97M-V's values with 12 outer waters were 2.5 powers of ten off on average (50% of their mean size), with a mean error of +1.8.", {"for": ["V", "Nb", "Ta"], "about": "The local approximation can err more for a metal's oxo ions than for other species. On seven such reactions it was within 0.04 eV of canonical CCSD(T) for four, and off by 1.0, 2.2 and 2.3 powers of ten for the rest, the last being for HMnO₄'s pKa with no outer waters, which it puts at −2.0 against the canonical −4.3 (about 50% off)."}], "members": [{"member": "V", "note": "[VOF₂(OH)(H₂O)₂] + HF ⇌ [VOF₃(H₂O)₂] + H₂O. Its record lists a doubt.", "ωB97M-V": 1.7, "PBE0-D3(BJ)": 2.0, "r²SCAN-D4": 1.0, "CCSD(T)": 1.2}, {"member": "Nb", "note": "[NbOF₂(OH)(H₂O)₂] + HF ⇌ [NbOF₃(H₂O)₂] + H₂O.", "ωB97M-V": 3.1, "PBE0-D3(BJ)": 2.9, "r²SCAN-D4": 2.0, "CCSD(T)": 2.8}, {"member": "Mo", "note": "[MoOF₂(OH)(H₂O)₂] + HF ⇌ [MoOF₃(H₂O)₂] + H₂O. Its record lists a doubt.", "ωB97M-V": 3.9, "PBE0-D3(BJ)": 3.2, "r²SCAN-D4": 2.6}, {"member": "Ta", "note": "[TaF₂(OH)₃(H₂O)] + HF ⇌ [TaF₃(OH)₂(H₂O)] + H₂O.", "ωB97M-V": 3.7, "PBE0-D3(BJ)": 4.1, "r²SCAN-D4": 2.9, "CCSD(T)": 3.3}, {"member": "W", "note": "[WOF₂(OH)(H₂O)₂] + HF ⇌ [WOF₃(H₂O)₂] + H₂O.", "ωB97M-V": 2.7, "PBE0-D3(BJ)": 1.4, "r²SCAN-D4": 1.1}], "agreement": {"margin": 0.5, "all methods": {"on_each_member's_sign": {"agree": 5, "disagree": 0}, "on_each_pair's_order": {"agree": 5, "disagree": 1, "too_close_to_tell": 4}}, "PBE0-D3(BJ) against ωB97M-V": {"on_each_member's_sign": {"agree": 5, "disagree": 0}, "on_each_pair's_order": {"agree": 6, "disagree": 1, "too_close_to_tell": 3}, "mean_difference": -0.3, "mean_absolute_difference_as_percent_of_the_mean_size": 19.2, "mean_absolute_difference_in_changes_between_members_as_percent_of_their_mean_size": 81.5}, "r²SCAN-D4 against ωB97M-V": {"on_each_member's_sign": {"agree": 5, "disagree": 0}, "on_each_pair's_order": {"agree": 7, "disagree": 0, "too_close_to_tell": 3}, "mean_difference": -1.1, "mean_absolute_difference_as_percent_of_the_mean_size": 36.4, "mean_absolute_difference_in_changes_between_members_as_percent_of_their_mean_size": 42.6}, "CCSD(T) against ωB97M-V": {"on_each_member's_sign": {"agree": 3, "disagree": 0}, "on_each_pair's_order": {"agree": 2, "disagree": 0, "too_close_to_tell": 1}, "mean_difference": -0.4, "mean_absolute_difference_as_percent_of_the_mean_size": 14.1, "mean_absolute_difference_in_changes_between_members_as_percent_of_their_mean_size": 10.0}}}, {"quantity": "log₁₀ K of exchange, with no outer waters", "methods_and_checks": ["Single points in def2-TZVPD and SMD water, with any CCSD(T) in a local approximation (DLPNO) and near its basis limit, on B3LYP-D4's structures and vibrations of the lowest forms that a learned potential proposed, at 25 °C. Each species' form was chosen by ωB97M-V, allowing for outer waters, and so needn't be its lowest without them, or in another method. We found too few measured constants of this sort to check it. As a rough guide, this is the check of our binding constants. Against 553 binding constants that were measured, or follow from measured constants, ωB97M-V's values with no outer waters were 9.3 powers of ten off on average (185% of their mean size), with a mean error of +9.3.", {"for": ["V", "Nb", "Ta"], "about": "The local approximation can err more for a metal's oxo ions than for other species. On seven such reactions it was within 0.04 eV of canonical CCSD(T) for four, and off by 1.0, 2.2 and 2.3 powers of ten for the rest, the last being for HMnO₄'s pKa with no outer waters, which it puts at −2.0 against the canonical −4.3 (about 50% off)."}], "members": [{"member": "V", "note": "[VOF₂(OH)(H₂O)₂] + HF ⇌ [VOF₃(H₂O)₂] + H₂O. Its record lists a doubt.", "ωB97M-V": 4.2, "PBE0-D3(BJ)": 3.9, "r²SCAN-D4": 4.5, "LC-ωPBE-D3(BJ)": 4.8, "CCSD(T)": 3.7}, {"member": "Nb", "note": "[NbOF₂(OH)(H₂O)₂] + HF ⇌ [NbOF₃(H₂O)₂] + H₂O.", "ωB97M-V": 7.0, "PBE0-D3(BJ)": 6.6, "r²SCAN-D4": 7.2, "LC-ωPBE-D3(BJ)": 7.6, "CCSD(T)": 6.7}, {"member": "Mo", "note": "[MoOF₂(OH)(H₂O)₂] + HF ⇌ [MoOF₃(H₂O)₂] + H₂O. Its record lists a doubt.", "ωB97M-V": 7.1, "PBE0-D3(BJ)": 6.5, "r²SCAN-D4": 7.2, "LC-ωPBE-D3(BJ)": 7.5}, {"member": "Ta", "note": "[TaF₂(OH)₃(H₂O)] + HF ⇌ [TaF₃(OH)₂(H₂O)] + H₂O.", "ωB97M-V": 6.0, "PBE0-D3(BJ)": 5.8, "r²SCAN-D4": 6.5, "LC-ωPBE-D3(BJ)": 6.4, "CCSD(T)": 5.7}, {"member": "W", "note": "[WOF₂(OH)(H₂O)₂] + HF ⇌ [WOF₃(H₂O)₂] + H₂O.", "ωB97M-V": 6.7, "PBE0-D3(BJ)": 6.3, "r²SCAN-D4": 6.9, "LC-ωPBE-D3(BJ)": 7.0}], "agreement": {"margin": 0.5, "all methods": {"on_each_member's_sign": {"agree": 5, "disagree": 0}, "on_each_pair's_order": {"agree": 6, "disagree": 0, "too_close_to_tell": 4}}, "PBE0-D3(BJ) against ωB97M-V": {"on_each_member's_sign": {"agree": 5, "disagree": 0}, "on_each_pair's_order": {"agree": 6, "disagree": 0, "too_close_to_tell": 4}, "mean_difference": -0.38, "mean_absolute_difference_as_percent_of_the_mean_size": 6.1, "mean_absolute_difference_in_changes_between_members_as_percent_of_their_mean_size": 13.2}, "r²SCAN-D4 against ωB97M-V": {"on_each_member's_sign": {"agree": 5, "disagree": 0}, "on_each_pair's_order": {"agree": 6, "disagree": 0, "too_close_to_tell": 4}, "mean_difference": 0.26, "mean_absolute_difference_as_percent_of_the_mean_size": 4.2, "mean_absolute_difference_in_changes_between_members_as_percent_of_their_mean_size": 13.2}, "LC-ωPBE-D3(BJ) against ωB97M-V": {"on_each_member's_sign": {"agree": 5, "disagree": 0}, "on_each_pair's_order": {"agree": 7, "disagree": 0, "too_close_to_tell": 3}, "mean_difference": 0.46, "mean_absolute_difference_as_percent_of_the_mean_size": 7.4, "mean_absolute_difference_in_changes_between_members_as_percent_of_their_mean_size": 11.8}, "CCSD(T) against ωB97M-V": {"on_each_member's_sign": {"agree": 3, "disagree": 0}, "on_each_pair's_order": {"agree": 3, "disagree": 0}, "mean_difference": -0.367, "mean_absolute_difference_as_percent_of_the_mean_size": 6.4, "mean_absolute_difference_in_changes_between_members_as_percent_of_their_mean_size": 7.1}}}, {"quantity": "the product's shortest bond from the centre to that ligand, in Å", "methods_and_checks": ["B3LYP-D4 in C-PCM water, with no outer waters. Each species' form was chosen by ωB97M-V, allowing for outer waters, and so needn't be its lowest without them, or in another method."], "members": [{"member": "V", "note": "In [VOF₃(H₂O)₂].", "B3LYP-D4": 1.771}, {"member": "Nb", "note": "In [NbOF₃(H₂O)₂].", "B3LYP-D4": 1.91}, {"member": "Mo", "note": "In [MoOF₃(H₂O)₂].", "B3LYP-D4": 1.921}, {"member": "Ta", "note": "In [TaF₃(OH)₂(H₂O)].", "B3LYP-D4": 1.912}, {"member": "W", "note": "In [WOF₃(H₂O)₂].", "B3LYP-D4": 1.937}]}]}